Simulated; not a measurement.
{"formula": "Zn2TeSe", "space_group": "I-42d", "property": "quasiparticle band gap", "method": {"name": "G₀W₀ from r²SCAN, without phonons or spin–orbit coupling, but for the values that name the coupling", "program": "dft", "known_error": "In our tests on 16 semiconductors with heavy atoms, none an oxide, G₀W₀ from r²SCAN missed the measured band gap by 0.2 eV on average without spin–orbit coupling, and by 0.13 with it."}, "notes": ["For the gap with spin–orbit coupling, each band edge is moved as the coupling moves it in r²SCAN.", "The DFT code gives the quasiparticle levels, and our own scripts extrapolate them in plane waves and k-points and interpolate them onto a denser mesh of k-points."], "caution": "The crystal's structure or ground state is in some doubt; see the notes after the results.", "structure": {"cell": {"a": 5.861, "c": 11.712}, "sites": [["Zn", "8d", 0.274, 0.25, 0.125], ["Te", "4a", 0, 0, 0], ["Se", "4b", 0, 0, 0.5]], "relaxed_in": "r²SCAN+rVV10", "starting_structure": "a calculated one from the Alexandria database"}, "values": {"band_gap_eV": 2.57, "gap_type": "direct", "valence_top_at": "Γ", "conduction_bottom_at": "Γ", "least_direct_gap_eV": 2.57, "numerical_error_eV": 0.07, "quasiparticle_weight_at_valence_top": 0.78, "quasiparticle_weight_at_conduction_bottom": 0.8, "gap_between_the_same_states_in_r²SCAN_eV": 1.8, "gap_between_the_same_states_with_bare_exchange_eV": 8.1, "band_gap_with_spin_orbit_eV": 2.39, "least_direct_gap_with_spin_orbit_eV": 2.39}, "measured": ["Measured on ZnSe0.5Te0.5 (alloy, F-43m): band gap 2.12 eV.", "Measured on ZnSe0.5Te0.5 (alloy, F-43m): band gap 2.3 eV."], "ground_state": {"method": "r²SCAN+rVV10", "program": "dft", "energy_above_hull_meV_per_atom": 14, "band_gap_eV": 1.77, "band_gap_with_spin_orbit_eV": 1.58, "magnetic_order": "none"}, "notes_on_the_results": {"notes": ["G₀W₀ starts from r²SCAN without rVV10, whose gap on this structure is 1.80 eV.", "On 32 k-points, with the screening and the empty bands cut off at 100 eV, G₀W₀'s gap is an unconverged 2.56 eV. Extrapolating the mesh, from 16 and 32 points, changes that by +0.06 eV. Extrapolating the basis, by runs with harder PAW files and cutoffs of up to 260 eV on a coarser mesh, and by a remainder that is fitted to higher cutoffs in small cells, changes it by −0.05 eV. The numerical error is about ±0.07 eV, mostly from the k-mesh.", "The remaining notes are on the crystal's structure and ground state.", "Learned potentials relaxed some other structures of this formula and put them higher, and DFT didn't calculate them, so one may still be lower."]}, "run_times": {"this_property": ["G₀W₀@r²SCAN quasiparticle energies with their ground state, 5 runs (8 atoms): from 10 s (4 k-points, 513 bands, 100 eV screening cutoff) to 49 s (32 k-points, 513 bands, 100 eV screening cutoff) on 4 vCPUs (AMD EPYC), summing to 2.0 min.", "G₀W₀@r²SCAN quasiparticle energies with their ground state (8 atoms, 4 k-points, 1,987 bands, 260 eV screening cutoff): 28 s on 16 vCPUs (AMD EPYC).", "r²SCAN+rVV10 single point with band energies (8 atoms, 75 k-points, bands at 6 k-points): 8 s on 4 vCPUs (AMD EPYC).", "r²SCAN single point, 2 runs (8 atoms): 8 s (75 k-points) and 12 s (200 k-points) on 4 vCPUs (AMD EPYC).", "r²SCAN single point with band energies, 2 runs (8 atoms, 75 k-points): 9 s (bands at 13 k-points) and 35 s (bands at 49 k-points) on 4 vCPUs.", "r²SCAN+SOC single point with band energies (8 atoms, 75 k-points, with a search for the band edges over many further k-points): 17 s on 16 vCPUs (AMD EPYC).", "Together these used 25 vCPU-minutes."]}}